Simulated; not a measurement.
{"formula": "ScV5Si5", "space_group": "C2/m", "property": "Bader charges", "method": {"name": "r²SCAN, with Bader's analysis of the density", "program": "our DFT code", "known_error": "In our tests on over 100 crystals, our DFT code's and VASP's mean charges of an element differed by 0.01 e in the median, and by about 0.3 e at most, in perchlorates, where our DFT code's match a calculation with all the electrons."}, "notes": ["Sites are numbered by element in the order of the structure's list, and are given only where an element's atoms differ by 0.05 e or more.", "A Bader charge is not an oxidation state: in a salt it's usually smaller, and in an alloy it also counts how the atoms share the space.", "Our own script averages the atoms' charges, and gives any maximum of the density on a bond between two like atoms of a non-metal or metalloid to those atoms.", "Electrons between the atoms, as in an electride, count as an atom's unless the density has a maximum there.", "The remaining notes are on the crystal's structure and ground state.", "r²SCAN can give a metal moments that are too large, or that the real one lacks, and can choose the wrong order."], "values": {"mean_charges_e": {"Sc": 1.47, "V": 0.81, "Si": -1.1}, "charges_of_unlike_sites_e": {"V1": 0.83, "V2": 0.92, "V3": 0.8, "V4": 0.75, "Si1": -1.12, "Si2": -0.9, "Si3": -1.28, "Si4": -1.35, "Si5": -0.87}, "mean_basin_volumes_Å3": {"Sc": 9.9, "V": 10.7, "Si": 17.3}}, "structure": {"cell": {"a": 17.798, "b": 4.902, "c": 7.598, "beta": 115.29}, "sites": [["Sc", "4i", 0.1425, 0, 0.256], ["V", "4i", 0.0641, 0, 0.8094], ["V", "4i", 0.3577, 0, 0.9796], ["V", "4i", 0.4377, 0, 0.6816], ["V", "8j", 0.1888, 0.2513, 0.6887], ["Si", "4g", 0, 0.2544, 0], ["Si", "4i", 0.0631, 0, 0.4807], ["Si", "4i", 0.2155, 0, 0.0069], ["Si", "4i", 0.2886, 0, 0.5897], ["Si", "4i", 0.4358, 0, 0.3489]], "relaxed_in": "r²SCAN", "starting_structure": "a calculated one from the Materials Project"}, "ground_state": {"method": "r²SCAN", "program": "our DFT code", "energy_above_hull_meV_per_atom": 20, "magnetic_order": "antiferromagnetic"}, "run_times": {"this_property": ["Our DFT code, r²SCAN single point with Bader charges (44 atoms, 180 k-points, spin-polarised): 4.7 min on 16 vCPUs (AMD EPYC)."]}}